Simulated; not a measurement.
{"formula": "LaNiC2", "space_group": "Amm2", "property": "Bader charges", "method": {"name": "r²SCAN, with Bader's analysis of the density", "program": "our DFT code", "known_error": "In our tests on over 100 crystals, our DFT code's and VASP's mean charges of an element differed by 0.01 e in the median, and by about 0.3 e at most, in perchlorates, where our DFT code's match a calculation with all the electrons."}, "notes": ["A Bader charge is not an oxidation state: in a salt it's usually smaller, and in an alloy it also counts how the atoms share the space.", "Our own script averages the atoms' charges, and gives any maximum of the density on a bond between two like atoms of a non-metal or metalloid to those atoms.", "Electrons between the atoms, as in an electride, count as an atom's unless the density has a maximum there."], "values": {"mean_charges_e": {"La": 1.65, "Ni": 0.12, "C": -0.88}, "mean_basin_volumes_Å3": {"La": 20.1, "Ni": 13.2, "C": 11.2}}, "structure": {"cell": {"a": 4.012, "b": 4.535, "c": 6.115}, "sites": [["La", "2a", 0, 0, 0], ["Ni", "2b", 0.5, 0, 0.3889], ["C", "4e", 0.5, 0.1495, 0.6986]], "relaxed_in": "r²SCAN", "starting_structure": "a calculated one from the Materials Project"}, "ground_state": {"method": "r²SCAN", "program": "our DFT code", "energy_above_hull_meV_per_atom": 0, "magnetic_order": "none"}, "run_times": {"this_property": ["Our DFT code, r²SCAN single point with Bader charges (4 atoms, 4,032 k-points): 44 s on 4 vCPUs (Intel Xeon)."]}}